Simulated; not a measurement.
{"formula": "NiRhSe6", "space_group": "P-1", "property": "a calculation that gave no result", "of": {"calculation": "a fit to the energies of spin orders", "settings": {"transition": "Néel"}}, "method": {"name": "a fit to the energies of spin orders, for the crystal as relaxed in r²SCAN", "program": "The DFT code for the ground state"}, "notes": ["The remaining notes are on the crystal's structure and ground state.", "r²SCAN can choose the wrong magnetic order, or give one to a crystal that really has none."], "caution": "The crystal's structure or ground state is in some doubt; see the notes after the results.", "structure": {"cell": {"a": 5.79, "b": 5.815, "c": 5.981, "alpha": 100.57, "beta": 110.82, "gamma": 91.37}, "sites": [["Ni", "1a", 0, 0, 0], ["Rh", "1e", 0.5, 0.5, 0], ["Se", "2i", 0.0643, 0.3411, 0.8799], ["Se", "2i", 0.3215, 0.8622, 0.8794], ["Se", "2i", 0.4433, 0.3425, 0.5658]], "relaxed_in": "r²SCAN", "starting_structure": "a calculated one from the Alexandria database"}, "ground_state": {"method": "r²SCAN", "program": "dft", "energy_above_hull_meV_per_atom": 83, "magnetic_order": "antiferromagnetic"}, "notes_on_the_results": {"notes": ["The calculation in r²SCAN gave no ordering temperature. The couplings were to be fitted to the energies of collinear orders. 16 runs were made, in cells of up to 16 atoms, of which 6 are left out, for moments that changed their sizes or directions. The k-meshes have 60 to 100 points. That leaves too few to fix the couplings, so there are no values. Spins that turn over or change size with their order don't follow a Heisenberg model.", "The remaining notes are on the crystal's structure and ground state.", "In r²SCAN, a gap as narrow as this crystal's is often half the real one, or less."]}, "run_times": {"this_calculation": ["r²SCAN single point, 14 runs (16 atoms, 60 k-points, spin-polarised): 22 to 74 s each on 16 vCPUs (Intel Xeon), summing to 10 min.", "r²SCAN single point, 2 runs (8 atoms, 100 k-points, spin-polarised): 35 to 86 s each on 4 vCPUs (Intel Xeon).", "Together these used 2.8 vCPU-hours."]}}